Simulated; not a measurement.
{"formula": "Mn4Nb2O9", "space_group": "P-3c1", "property": "the electronic and static permittivities, Born charges and optical vibrations at Γ", "method": {"name": "the dielectric response, starting from the crystal as relaxed in PBEsol", "program": "our DFT code", "run_in": "PBEsol", "as_run": ["Our DFT code calculated the response to a field and the vibrations at Γ by perturbation theory in PBEsol, for the relaxed crystal, in its magnetic order."], "by_quantity": ["birefringence: PBEsol, of the electrons alone, at long wavelengths; in size", "refractive index: PBEsol, of the electrons alone, at long wavelengths"], "in_general": "Perturbation theory gives the electronic permittivity and, except in most magnets, the Born charges. Where it can't take the ground state's functional, another stands in. Harmonic vibrations give the ions' part. Against measurements, r²SCAN's electronic permittivity was typically 5% off (HSE06's 2%), at worst 31% high or 66% low, and the top frequency 3%. Across 120 crystals, r²SCAN's static permittivity was typically 4% off below 20, and 21% above. Our DFT code gives the electrons' response and force constants. A repeat uses VASP. Our own scripts take slopes where runs give only forces or Berry phases, impose symmetry and sum rules, find the modes, and apply Gonze and Lee's formulas.", "caveats": ["In our tests r²SCAN's ε∞ was 7% above measurement in GaAs, but 29% in Cu₂O, whose band edge has d states."]}, "notes": ["Our DFT code calculated the response to a field and the vibrations at Γ by perturbation theory in PBEsol, for the relaxed crystal, in its magnetic order."], "caution": "Some of these results are doubtful; see the notes after them.", "values": {"electronic_permittivity": 9.16, "static_permittivity": 25.4, "refractive_index": 3.026, "birefringence": 0.159, "lowest_optical_vibration_at_Γ_in_cm⁻¹": 62, "highest_vibration_at_Γ_without_the_longitudinal_shift_in_cm⁻¹": 673, "highest_vibration_at_Γ_with_the_longitudinal_shift_in_cm⁻¹": 673}, "structure": {"cell": {"a": 5.21, "c": 14.248}, "sites": [["Mn", "4d", "1/3", "2/3", 0.0161], ["Mn", "4d", "1/3", "2/3", 0.3024], ["Nb", "4c", 0, 0, 0.1421], ["O", "6f", 0.2848, 0, 0.25], ["O", "12g", 0.0223, 0.3416, 0.9154]], "relaxed_in": "PBEsol", "starting_structure": "a measured one from the Crystallography Open Database"}, "notes_on_the_results": {"notes": ["Electronic permittivity ε∞, with the ions held: 9.48 in the plane of a and b and 8.52 along c, with a mean of 9.16. Well below the gap and above the vibrations, the mean gives a refractive index of 3.026, and the birefringence is 0.159, with the lower index for a field along c. In PBEsol, whose gaps are usually too narrow, the least direct gap is only 1.22 eV, so the index and the figures that follow from it may be too large. In our tests r²SCAN's ε∞ was 7% above measurement in GaAs, but 29% in Cu₂O, whose band edge has d states.", "Born charges in e, as means over directions: Mn1 +2.75, Mn2 +2.41 (principal values +1.89, +2.67 and +2.67), Nb +6.09, O1 −2.57 (principal values −3.27, −2.77 and −1.68), O2 −2.46 (principal values −4.11, −1.90 and −1.38).", "Static permittivity, with the ions free and the cell held: 23.9 in the plane of a and b and 28.4 along c, with a mean of 25.4. Of the 16.2 that the ions add to the mean, 3.15 comes from the vibration at 240 cm⁻¹ (kinetic energy 72% O and 28% Nb), 2.74 from that at 228 cm⁻¹ (64% O and 35% Mn) and 1.47 from that at 550 cm⁻¹ (83% O and 16% Nb). The lowest vibration that adds 0.1 or more is at 62 cm⁻¹ (42% Mn, 35% Nb and 23% O), and adds 0.48. The polar vibrations' mean frequency, weighted by what each adds and taken over inverse squares, is 198 cm⁻¹.", "Optical vibrations at Γ, without the longitudinal shift, run from 62 to 673 cm⁻¹, and number 87. The lowest one's kinetic energy is 42% Mn, 35% Nb and 23% O, and the highest one's 95% O. With the field that a long polar wave brings, the polar vibrations reach 665 cm⁻¹ at most, so the highest frequency is still the 673 of one that isn't polar."], "on_the_method": {"caveats": ["In PBEsol, whose gaps are usually too narrow, the least direct gap is only 1.22 eV, so the index and the figures that follow from it may be too large."]}}, "run_times": {"this_calculation": ["Our DFT code, PBEsol DFPT Γ-point phonons, permittivity and Born charges with their ground state (30 atoms, 72 k-points, 400-point k-mesh for the field's response in a reduced basis, spin-polarised): 44 min on 16 vCPUs (AMD EPYC)."]}}